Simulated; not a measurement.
{"formula": "ZnSb", "space_group": "Pbca", "property": "sound speeds, the Debye temperature, and rough estimates of the thermal conductivity", "method": {"name": "Christoffel's equation for sound, starting from the crystal as relaxed in RPBE", "program": "dft", "run_in": "RPBE", "by_quantity": ["Debye temperature, longitudinal speed of sound, transverse speed of sound: RPBE, from the elastic constants"], "in_general": "The elastic constants, from strained cells in the ground state's own method, give the speeds and the Debye temperature. Cahill's model gives the conductivity of a glass, and Slack's formula a rough one for the crystal, with no scattering calculated and the anharmonicity guessed from Poisson's ratio. In our test on 51 measured crystals, with r²SCAN's elastic constants, Slack's was typically off by a factor of 2.6, either way. The ground state's own program gives the stresses. Our own scripts fit the elastic constants to them, and apply the published formulas."}, "structure": {"cell": {"a": 6.363, "b": 7.918, "c": 8.324}, "sites": [["Zn", "8c", 0.0411, 0.1078, 0.1279], ["Sb", "8c", 0.1409, 0.5819, 0.8915]], "relaxed_in": "RPBE", "starting_structure": "a measured one from the Crystallography Open Database"}, "values": {"longitudinal_sound_speed_of_a_polycrystal_in_km/s": 3.58, "shear_sound_speed_of_a_polycrystal_in_km/s": 2.1, "Debye_mean_of_the_sound_speeds_in_km/s": 2.32, "highest_sound_speed_in_any_direction_in_km/s": 3.76, "lowest_sound_speed_in_any_direction_in_km/s": 1.76, "acoustic_impedance_of_a_polycrystal_in_MRayl": 21.2, "Debye_temperature_from_the_elastic_constants_in_K": 232, "least_lattice_thermal_conductivity_at_300_K_by_Cahill's_model_in_W/(m_K)": 0.47, "lattice_thermal_conductivity_at_300_K_by_Slack's_formula_in_W/(m_K)": 2.8}, "notes_on_the_results": {"notes": ["Sound, from the elastic constants by the DFT code's RPBE: in a polycrystal 3.58 km/s lengthwise and 2.10 in shear, from a bulk modulus of 41.4 GPa, a shear modulus of 26.0 GPa and a density of 5.93 g/cm³. Its acoustic impedance is 21.2 MRayl.", "The three waves' speeds in km/s are 3.45, 2.42 and 2.15 along a; 3.74, 2.15 and 1.76 along b; 3.58, 2.42 and 1.76 along c. Over all directions they range from 1.76 to 3.76.", "Debye temperature: 232 K, from a mean speed of 2.32 km/s, which is over the single crystal's directions and weights the slowest waves most.", "Cahill's model gives 0.47 W/(m K) at 300 K for the conductivity that its lattice would have as a glass, which is roughly the least that it could have.", "Slack's formula gives 2.8 W/(m K) at 300 K, for 16 atoms in the primitive cell and a Grüneisen parameter of 1.45, which is only guessed from Poisson's ratio, 0.24. No scattering of phonons was calculated."]}, "run_times": {"this_calculation": ["RPBE relaxation in a fixed cell for the elastic constants, 6 runs (16 atoms, 792 k-points): from 2.5 min to 4.3 min (both of those: 6 steps) on 16 vCPUs (AMD EPYC), summing to 18 min."]}}